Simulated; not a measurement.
{"formula": "ScAl3", "space_group": "Pm-3m", "property": "surface energy and work function", "of": {"face": "(1 1 0)", "termination": "half a plane of Al, with ScAl at 1.44 Å beneath it as cut"}, "method": {"name": "r²SCAN on a slab", "program": "dft", "known_error": "In our r²SCAN tests, work functions were 0.2 eV too low on average and up to 0.7 (37 faces of 16 crystals), and five elements' mean surface energies within 21% of measurement; compounds' are untested."}, "notes": ["The surface stress is rough: in our test on one face of a metal, it went from 0.8 to 1.9 N/m with the mesh and the thickness.", "The cut leaves half of one plane on each side, and a face that ends in a whole plane can have very different values.", "The cut breaks 25.4 Al–Al (2.89 Å) and 25.4 Sc–Al (2.89 Å) bonds per nm², for the two new faces together.", "The slab is bare and stoichiometric. A learned potential (PET-OMat) chose its cut and starting positions, from which r²SCAN relaxed it. A reconstruction may have been missed, and no other thickness was tried."], "caution": "The crystal's structure or ground state is in some doubt; see the notes after the results.", "structure": {"cell": {"a": 4.086}, "sites": [["Sc", "1a", 0, 0, 0], ["Al", "3c", 0, 0.5, 0.5]], "relaxed_in": "r²SCAN", "starting_structure": "a calculated one from the Materials Project", "slab": {"atoms": 40, "thickness_A": 14.4, "surface_cell": {"a": 5.78, "b": 8.17, "gamma": 90.0}}}, "values": {"surface_energy_J_per_m2": 1.56, "work_function_eV": 4.0, "tensile_surface_stress_averaged_over_directions_N_per_m": 0.8, "outer_atoms_move_out_from_slab_middle_A": {"Al": -0.15}}, "ground_state": {"method": "r²SCAN", "program": "dft", "energy_above_hull_meV_per_atom": 0, "magnetic_order": "none"}, "notes_on_the_results": {"notes": ["Another cut of this face gives 1.58 J/m², as the mean of its two sides.", "The remaining notes are on the crystal's structure and ground state.", "Learned potentials relaxed some other structures of this formula and put them higher, and DFT didn't calculate them, so one may still be lower."]}, "run_times": {"this_property": ["The learned potential PET-OMat, first guess at the structure, which DFT may not use (4 atoms): 15 s on 4 vCPUs (AMD EPYC).", "The learned potential PET-OMat, screening and relaxations of candidate slabs, 3 runs (at most 112 atoms): from 21 s (1 face) to 61 s (8 faces) on 16 vCPUs, summing to 1.7 min.", "r²SCAN relaxation in a fixed cell, 4 runs (cell with vacuum): from 8 s (28 atoms, 49 k-points, 4 steps) to 25 s (40 atoms, 35 k-points, 6 steps) on 16 vCPUs (AMD EPYC), summing to 54 s.", "r²SCAN single point, 3 runs (cell with vacuum): from 10 s (28 atoms, 100 k-points) to 27 s (40 atoms, 70 k-points) on 16 vCPUs (AMD EPYC), summing to 51 s.", "r²SCAN single point, 5 runs: from 11 s (4 atoms, 3,136 k-points) to 34 s (8 atoms, 1,610 k-points) on 4 vCPUs, summing to 1.9 min.", "Together these used 64 vCPU-minutes.", "These runs were for 4 cuts of its faces together."]}}